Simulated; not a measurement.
{"formula": "C6H2N6O2", "space_group": "P2_1/c", "property": "relaxed structure and formation energy", "method": {"name": "r²SCAN+rVV10", "program": "dft", "known_error": "On molecular and organic crystals with hydrogen in our tests, none with a Hubbard U, it put 14 formation energies 0.1 eV per atom below their measured enthalpies, and made volumes 5% too small, on average. Its competing phases and elements may have used any of our builds. Put on one zero, their energies agreed within 0.13 meV per atom in nine of ten, but about one magnetic run in fifty ended in another state."}, "notes": ["A learned potential took the relaxation's first steps, and DFT finished it. No distortion of lower symmetry was looked for, except any that an order of spins or orbitals brings, so the crystal may be unstable against one.", "The hull is built from a list of measured and predicted phases of these elements, in the same method. Most of those were relaxed by a learned potential and then loosely by DFT, which in a few left the potential's cell as it was.", "The cohesive energy is relative to free atoms, and not to free molecules.", "An organic compound can lie far above the hull and still keep, since its bonds change only over high barriers.", "The groups are judged by their atoms' distances, and leave out bonds to metals.", "A label such as C1 counts that element's sites, in the structure's order.", "The formation energy is relative to graphite, H₂ molecules, O₂ molecules and N₂ molecules.", "Our list of phases has no other structure of this formula, so none was compared.", "In a crystal of molecules, the gap in r²SCAN+rVV10 was typically 35 to 45% narrower than by G₀W₀ in our tests."], "values": {"formation_energy_eV_per_atom": -0.014, "energy_above_hull_meV_per_atom": 353, "cohesive_energy_eV_per_atom": 5.35, "band_gap_eV": 2.8, "gap_is_direct": false, "least_direct_gap_eV": 2.84, "density_g_per_cm3": 1.95, "volume_Å3_per_atom": 10.13, "magnetic_order": "none", "covalent_groups_of_non_metals_per_formula_unit": {"C6H2N6O2": 1}, "dimensions_of_bonding": 0, "is_polar": false, "nearest_neighbours_Å": {"H–N": 1.02, "C–O": 1.22, "N–N": 1.31, "C–N": 1.33}, "neighbours": {"C1": "1 O at 1.22 Å and 2 C at 1.47 Å", "C2 and C3": "1 N at 1.33 to 1.34 Å and 2 C at 1.41 to 1.47 Å", "H": "1 N at 1.02 Å, facing 1 N at 2.11 Å (N–H···N 132°)", "O": "1 C at 1.22 Å", "N1 and N2": "1 N at 1.31 to 1.32 Å and 1 C at 1.33 to 1.34 Å (N–N–C 103°)", "N3": "1 H at 1.02 Å and 2 N at 1.31 and 1.32 Å (N–N–N 117°)"}, "lowest_mixture_of_other_formulas": [{"formula": "C3H3O3N3", "space_group": "C2/c", "share_of_atoms": 0.5, "formation_energy_eV_per_atom": -0.711, "structure_is_from": "the Materials Project"}, {"formula": "N2", "space_group": "P4_2/mnm", "share_of_atoms": 0.25, "formation_energy_eV_per_atom": -0.047, "structure_is_from": "the Materials Project"}, {"formula": "C", "share_of_atoms": 0.25}], "energy_above_that_mixture_meV_per_atom": 353}, "measured": ["Measured at 100 K: a = 6.461 Å, b = 5.629 Å, c = 9.374 Å and β = 99.30° (Sato et al., CrystEngComm, 2017; COD 7227237). The relaxed volume is 3.7% smaller. In the measured cell, the relaxed fractional coordinates put every atom but H within 0.09 Å of its measured place, and every H within 0.15 Å. A measured place of H is often rough, above all where it was found with X-rays, which hardly see H and put it too near the atom that it is bonded to.", "Measured: volume 10.51 Å³/atom (100 K, diffraction)."], "structure": {"cell": {"a": 6.461, "b": 5.569, "c": 9.142, "beta": 99.8}, "sites": [["C", "4e", 0.0697, 0.1832, 0.1259], ["C", "4e", 0.1331, 0.6908, 0.475], ["C", "4e", 0.1955, 0.5197, 0.587], ["H", "4e", 0.4275, 0.1411, 0.3825], ["O", "4e", 0.1289, 0.1788, 0.728], ["N", "4e", 0.2894, 0.6515, 0.9776], ["N", "4e", 0.3887, 0.5738, 0.6555], ["N", "4e", 0.4346, 0.7323, 0.086]], "relaxed_in": "r²SCAN+rVV10", "before_relaxation": {"source": "a measured one from the Crystallography Open Database", "space_group": "P2_1/c", "cell": {"a": 6.461, "b": 5.629, "c": 9.374, "beta": 99.3}, "sites": [["C", "4e", 0.0663, 0.1802, 0.1243], ["C", "4e", 0.1347, 0.6895, 0.4772], ["C", "4e", 0.1924, 0.524, 0.5881], ["H", "4e", 0.449, 0.138, 0.379], ["O", "4e", 0.123, 0.1837, 0.7235], ["N", "4e", 0.2884, 0.6494, 0.9818], ["N", "4e", 0.3813, 0.5815, 0.6603], ["N", "4e", 0.4287, 0.7256, 0.0917]]}}, "notes_on_the_results": {"notes": ["The strongest bonds, judged by their lengths, form separate C₆H₂O₂N₆ groups, and the shortest contact between those is H–N at 2.11 Å. Between atoms other than H it is C–O at 2.84 Å.", "The relaxed crystal is itself among the listed phases, and the Materials Project or the COD lists a sample in its space group.", "No moments survive from a start with parallel spins.", "The band gap is indirect, from a point near k = (0.11, 0, −0.32) to a point near k = (0.34, 0.42, 0.18). The least direct gap lies at a point near k = (0.35, 0.35, 0.26). Here k is in the reciprocal axes of the conventional cell."]}, "run_times": {"relaxation_and_ground_state": ["The learned potential PET-MAD, first guess at the structure, which DFT may not use (32 atoms): 28 s on 4 vCPUs (AMD EPYC).", "r²SCAN+rVV10 single point (32 atoms, 24 k-points, spin-polarised): 6 s on 16 vCPUs (AMD EPYC).", "r²SCAN+rVV10 relaxation, 3 runs (32 atoms): from 7 s (36 k-points, 2 steps) to 17 s (24 k-points, 14 steps) on 16 vCPUs (AMD EPYC), summing to 37 s.", "r²SCAN+rVV10 single point with band energies, 3 runs (32 atoms, 36 k-points): from 7 s (bands at 30 k-points) to 16 s (bands at 93 k-points) on 16 vCPUs (AMD EPYC), summing to 34 s.", "Together these used 22 vCPU-minutes."]}}